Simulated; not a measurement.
{"formula": "BaZnGa2", "space_group": "R-3m", "property": "orbital make-up of the electronic states", "method": {"name": "r²SCAN, with Löwdin's projections of the states", "program": "our DFT code", "known_error": "In our tests on 61 crystals, our DFT code and VASP agreed within 0.05 eV on a centre and 1 point on a share nine times in ten, but another choice of orbitals often changes a share by 10 to 60% of itself, and typically moves a centre by 0.1 eV, or by 0.3 for an early metal's d and 0.7 for a metal's p."}, "notes": ["Our DFT code projects the states on free atoms' orbitals, made orthogonal by Löwdin's method, and our own script averages over energy, so counts and shares are approximate.", "A shell's centre is the mean energy of the middle 80% of its filled states, over all its element's atoms, and its marks are the means around their 10% and 90% points. Its count includes its share of the bonds, so a formally empty shell has one too.", "In our tests against measurement (in arXiv:1505.05245 and arXiv:2007.11150), r²SCAN put the d states of Zn and Cd 1.6 to 3.2 eV too high.", "Energies are from the Fermi level, and states are counted down to −17 eV. A shell may have gaps between its marks, so its centre is a mean and needn't be a level. Weight in a distant band can pull a mark far out, and the centre too.", "Densities of states are of both spins, and are converged to about 5%, except beside narrow peaks and in dips. Those at the Fermi level are averaged over about 0.1 eV, so beside a steep edge they take in its tail.", "The rest of the states lies in shells that aren't named, such as most elements' outer s, or in no orbital, as between the atoms. Most metals' empty p shells aren't projected on, so their neighbours' counts and shares take in part of that weight.", "The empty d shell of Ba is projected on for the shares, and not for the counts.", "The d shell of Ba is wide enough to take in part of the neighbours' states, so its weight at the Fermi level can be too high.", "These states are calculated without spin–orbit coupling, which would split Ba 5p."], "structure": {"cell": {"a": 4.335, "c": 18.562}, "sites": [["Ba", "3a", 0, 0, 0], ["Zn", "3b", 0, 0, 0.5], ["Ga", "6c", 0, 0, 0.2078]], "relaxed_in": "r²SCAN", "starting_structure": "a calculated one from the Alexandria database"}, "values": {"filled_shells": {"Ba 5p": {"electrons_per_atom": 5.9, "centre_eV": -13.73, "lower_mark_eV": -14.0, "upper_mark_eV": -13.3}, "Zn 3d": {"electrons_per_atom": 9.9, "centre_eV": -7.59, "lower_mark_eV": -7.9, "upper_mark_eV": -7.4}, "Ga 4s": {"electrons_per_atom": 1.5, "centre_eV": -5.72, "lower_mark_eV": -8.9, "upper_mark_eV": -1.8}, "Ga 4p": {"electrons_per_atom": 2.7, "centre_eV": -2.47, "lower_mark_eV": -7.8, "upper_mark_eV": -0.4}}, "states_at_the_fermi_level_per_eV_per_atom": 0.46, "mean_states_per_eV_per_atom_in_ranges_from_the_fermi_level": {"−1.5 to 0 eV": 0.52, "−0.3 to 0 eV": 0.51, "0 to 0.3 eV": 0.41, "0 to 1.5 eV": 0.36}, "shares_at_the_fermi_level_percent": {"Ba 5d": 45, "Ga 4p": 42, "Ga 4s": 3, "Zn 3d": 1, "the rest": 10}, "states_at_the_fermi_level_per_eV_per_atom_of_its_element": {"Ba 5d": 0.82, "Zn 3d": 0.01, "Ga 4s": 0.027, "Ga 4p": 0.39}}, "ground_state": {"method": "r²SCAN", "program": "our DFT code", "energy_above_hull_meV_per_atom": 96, "magnetic_order": "none"}, "notes_on_the_results": {"notes": ["Within 1.5 eV of the Fermi level the density of states, per eV and atom and averaged over about 0.1 eV, is highest (0.66) at −0.75 eV. It stays above half of that from −1.88 to +0.97 eV, which reaches beyond those 1.5 eV. Within 1.5 eV of the Fermi level it is lowest (0.31) at +1.10 eV."]}, "run_times": {"this_property": ["Our DFT code, r²SCAN single point with density of states, 2 runs (4 atoms, 10×10×10 k-mesh, 18×18×18 k-mesh for the density of states): 12 to 15 s each on 16 vCPUs (AMD EPYC).", "Of these, the runs added for the analysis of the shells (methods run: r²SCAN) used 3.2 vCPU-minutes.", "Of these, the runs added for the analysis of the Fermi level (methods run: r²SCAN) used 4.0 vCPU-minutes.", "A calculation may also rest on runs that weren't added for it."]}}